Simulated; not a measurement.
{"material": "amorphous B₇₄H₁₈N₈ at 2.446 g/cm³", "nominal_atomic_percent": {"B": 74.0, "H": 18.0, "N": 8.0}, "how_its_cells_were_made": "Learned potentials (NEPs) cooled 6 melts of about 113 atoms (starting temperature 2300 to 3400 K) at 5.1 to 21 K/ps, at the stated density. Of several coolings of each, the amorphous one of lowest energy was annealed by the learned potential PET-MAD. The amorphous ones were 6 from NEP89. VASP, in r²SCAN+rVV10 without spin, then relaxed each glass's atoms at 0 K. Springs hindered gas molecules from forming while it was hot. The density is an input. So fast a quench leaves far more dangling bonds than a real film has, and the composition may really crystallise or unmix.", "cell": "Number 1 of 6. One cell's values scatter about the glass's.", "atoms_in_the_cell": {"B": 83, "H": 20, "N": 9}, "structure": {"method": "A learned potential's quench, last relaxed in r²SCAN+rVV10 by our DFT code.", "cubic_cell_side_angstrom": 8.914, "positions_angstrom": {"B": [[6.17, 2.52, 0.25], [8.13, 1.58, 5.75], [7.92, 4.97, 0.78], [0.63, 1.51, 2.52], [5.2, 3.83, 0.98], [2.72, 5.69, 0.96], [5.38, 7.78, 6.81], [6.42, 2.18, 6.07], [5.0, 7.99, 1.2], [4.58, 6.82, 3.74], [7.35, 4.11, 2.88], [7.82, 1.31, 7.47], [0.7, 4.88, 0.44], [2.39, 8.81, 4.36], [3.38, 0.86, 3.3], [3.92, 6.86, 2.05], [7.03, 4.93, 4.68], [8.64, 6.02, 8.52], [3.8, 4.46, 0.24], [4.84, 4.61, 6.18], [6.32, 8.43, 2.22], [6.77, 8.82, 7.64], [2.1, 2.59, 5.97], [2.88, 2.94, 8.53], [0.03, 0.12, 1.91], [6.93, 1.61, 4.45], [5.67, 3.86, 2.78], [1.12, 3.35, 8.68], [2.18, 7.13, 2.0], [5.43, 4.58, 4.44], [1.87, 8.67, 6.98], [0.88, 4.77, 7.62], [7.08, 1.73, 1.47], [7.56, 6.06, 7.22], [6.22, 7.38, 3.55], [4.82, 1.6, 6.67], [0.44, 2.76, 5.95], [1.16, 0.96, 0.78], [5.44, 2.23, 1.79], [5.78, 7.65, 8.67], [2.42, 1.79, 2.11], [1.66, 7.43, 3.71], [6.78, 2.47, 3.03], [2.28, 8.82, 8.7], [8.32, 2.66, 2.27], [0.55, 7.5, 2.46], [5.31, 1.03, 4.99], [1.46, 2.31, 7.45], [5.95, 6.43, 7.55], [8.26, 8.91, 6.41], [6.93, 7.48, 6.41], [4.08, 5.57, 4.81], [6.29, 3.82, 5.86], [6.32, 4.78, 7.34], [7.28, 7.67, 4.75], [1.02, 8.05, 0.89], [6.3, 5.09, 1.65], [3.2, 5.84, 8.16], [0.4, 6.97, 5.58], [6.48, 0.08, 3.98], [8.12, 0.3, 4.63], [7.57, 8.32, 0.15], [8.83, 4.21, 1.95], [5.63, 6.62, 2.17], [1.48, 2.82, 4.54], [2.96, 1.38, 0.45], [5.44, 8.05, 4.99], [6.6, 4.18, 0.0], [3.54, 4.28, 7.38], [4.96, 0.26, 7.7], [0.16, 1.92, 8.57], [7.68, 4.72, 6.2], [1.79, 1.4, 3.7], [7.8, 6.3, 5.51], [4.35, 8.9, 6.1], [2.23, 3.99, 0.93], [4.01, 0.06, 0.14], [4.27, 0.94, 1.67], [3.29, 7.96, 3.17], [0.56, 0.06, 3.62], [3.53, 2.69, 6.78], [6.12, 1.61, 7.76], [7.95, 2.97, 0.51]], "H": [[2.14, 3.82, 4.44], [2.23, 6.35, 0.03], [0.32, 3.09, 4.4], [0.65, 4.71, 5.65], [2.3, 5.6, 6.24], [0.74, 4.67, 2.68], [2.06, 3.64, 3.0], [1.07, 5.59, 4.23], [3.19, 7.96, 0.08], [3.64, 2.22, 4.84], [1.76, 1.1, 7.14], [3.11, 4.99, 4.43], [2.97, 7.5, 5.74], [8.6, 6.7, 2.47], [0.21, 7.78, 7.91], [3.57, 3.56, 2.42], [4.69, 2.49, 3.66], [7.99, 4.57, 3.91], [3.84, 6.22, 5.79], [3.79, 6.74, 7.74]], "N": [[1.39, 6.41, 4.73], [4.25, 1.72, 4.18], [2.9, 8.53, 5.83], [0.6, 8.11, 6.49], [2.28, 5.17, 7.16], [8.82, 7.52, 8.9], [2.6, 3.3, 2.2], [7.48, 0.18, 1.44], [0.15, 4.21, 6.37]]}}, "density": {"method": "It's an input.", "g_per_cm3": 2.45}, "pressure": {"method": "The static pressure at that density, in r²SCAN+rVV10 by our DFT code.", "known_error": "It was within 1.5 GPa of VASP's in 19 films. It depends on the quench, and isn't a prediction of a deposited film's stress.", "caution": "Some of these results are doubtful; see the notes after them.", "gpa": 13.0, "notes_on_the_results": {"caution": ["At this density the quenched network is strongly compressed, so the values below aren't those of a film that is free of stress."]}}, "thermal_conductivity": {"method": "Calculated by the harmonic theory of Allen and Feldman, in r²SCAN+rVV10 without spin, by our plane-wave PAW DFT code. That relaxed the cell's atoms again at its volume, to 0.003 eV/Å, and found its force constants by perturbation theory, at 500 eV and the k-point (¼, ¼, ¼). They were interpolated to 4×4×4 wavevectors, with the long-ranged forces of the Born charges. A mode's diffusivity sums its couplings to the others by the heat flux, and we gave that sum's delta function a Gaussian's standard deviation of 2.2 meV, which is four spacings of the lower half of the modes. The modes have Bose–Einstein statistics, and the structure is frozen at every temperature. Anharmonicity, the long free paths of sound waves, any electrons' heat and a film's interfaces are left out.", "known_error": "It failed its check, and can read far too low. For 17 films of silicon nitride, silicon and carbon at room temperature, it gave a median 0.7 of the measured value, and 0.4 to 1.0 for eight in ten. It told them apart no better than one constant does. Hydrogenated silicon came out at a third of the measured value, and a bulk diamond-like carbon at under a tenth. Three carbon films read 0.8 to 1.5 at room temperature, and 0.4 to 0.9 at 100 K.", "cautions": ["Some of these results are doubtful; see the notes after them."], "at_300_k_w_per_m_k": 1.56, "along_x_y_and_z_at_300_k_w_per_m_k": [1.69, 1.37, 1.62], "by_temperature_w_per_m_k": {"100 K": 0.449, "150 K": 0.796, "200 K": 1.11, "250 K": 1.36, "300 K": 1.56, "400 K": 1.83, "500 K": 2.0, "600 K": 2.11}, "notes_on_the_results": {"cautions": ["In this cell, halving or doubling the Gaussian changes the value at 300 K by 14%.", "In this cell, halving or doubling the Gaussian changes the value at 100 K by 39%."]}}, "dielectric_response": {"method": "Perturbation theory in r²SCAN+rVV10 by our DFT code, on a shifted 2×2×2 mesh, with the ions' part from the harmonic modes at Γ. One soft mode can dominate that part in a cell.", "known_error": "These weren't checked against measurements, and defect levels in a quenched cell's gap can inflate them. In 16 cells the electronic constant was a median 7% above that of a method in VASP, and the static one 11%.", "electronic_dielectric_constant": 12.0, "static_dielectric_constant": 14.8, "mean_born_charges_e": {"B": 0.19, "H": 0.14, "N": -2.06}}, "run_times": ["r²SCAN+rVV10 relaxation, perturbation theory with a field and Allen–Feldman sums in our DFT code (112 atoms): 421 s on 16 vCPUs (AMD EPYC)."]}